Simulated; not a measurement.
{"formula": "Ti8Al2C3N3", "space_group": "P-3m1", "property": "Bader charges", "method": {"name": "r²SCAN, with Bader's analysis of the density", "program": "our DFT code", "known_error": "In our tests on over 100 crystals, our DFT code's and VASP's mean charges of an element differed by 0.01 e in the median, and by about 0.3 e at most, in perchlorates, where our DFT code's match a calculation with all the electrons."}, "notes": ["Sites are numbered by element in the order of the structure's list, and are given only where an element's atoms differ by 0.05 e or more.", "A Bader charge is not an oxidation state: in a salt it's usually smaller, and in an alloy it also counts how the atoms share the space.", "Our own script averages the atoms' charges, and gives any maximum of the density on a bond between two like atoms of a non-metal or metalloid to those atoms.", "Electrons between the atoms, as in an electride, count as an atom's unless the density has a maximum there."], "structure": {"cell": {"a": 3.031, "c": 23.427}, "sites": [["Ti", "2c", 0, 0, 0.1552], ["Ti", "2c", 0, 0, 0.3482], ["Ti", "2d", "1/3", "2/3", 0.0516], ["Ti", "2d", "1/3", "2/3", 0.447], ["Al", "2d", "1/3", "2/3", 0.2527], ["C", "1a", 0, 0, 0], ["C", "2d", "1/3", "2/3", 0.8909], ["N", "1b", 0, 0, 0.5], ["N", "2d", "1/3", "2/3", 0.6041]], "relaxed_in": "r²SCAN", "starting_structure": "a calculated one from the Open Quantum Materials Database"}, "values": {"mean_charges_e": {"Ti": 1.61, "Al": -0.81, "C": -1.89, "N": -1.86}, "charges_of_unlike_sites_e": {"Ti1": 1.47, "Ti2": 1.37, "Ti3": 1.76, "Ti4": 1.82, "N1": -1.82, "N2": -1.87}, "mean_basin_volumes_Å3": {"Ti": 8.9, "Al": 21.7, "C": 12.4, "N": 11.5}}, "ground_state": {"method": "r²SCAN", "program": "our DFT code", "energy_above_hull_meV_per_atom": 23, "magnetic_order": "none"}, "run_times": {"this_property": ["Our DFT code, r²SCAN single point with Bader charges (16 atoms, 576 k-points): 16 s on 16 vCPUs (AMD EPYC)."]}}